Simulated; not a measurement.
{"material": "Ir(001) on YVO₄(100) (zircon structure)", "family": "metal films on oxides and halides", "design": {"metal": "Ir(001)", "substrate": "YVO4(100)"}, "interface": "Ir(001) on YVO₄(100) (zircon structure)", "metal_structure": "fcc", "model": "A clean film on a clean face, at 0 K. It is strained to a common cell with at least six of its atoms to a layer, and never to a smaller one or a multiple of that, even where the two lattices match, so it usually meets the face at many different sites. The work of adhesion is the work to part them, or twice the metal's surface energy if that is less. The contact angle follows from it by the Young–Dupré equation.", "method": "r²SCAN+rVV10 with PAW at 450 eV, in the DFT code. The learned potential PET-MAD searched for the face's reconstruction and the film's placing, and DFT relaxed the lowest that it found, with the ceramic's lower half held and the film's outer layers rigid. There is no dipole correction. Each material's crystal and surface energy, and an insulator's band edges, were calculated once beforehand, and aren't among this design's timed runs.", "check_against_measurements": {"summary": "The work of adhesion was compared with published wetting, mostly read at second hand (Harding 1970, Ogino 1973, Li 1992, Gladkikh 2015, and others). Nearly all is of liquid drops, whose works were divided by 0.78, the median ratio of the liquids' measured tensions to the calculated surface energies. On 46 pairs, changes were 0.73 J/m² off, against 0.84 for predicting none, but changes of substrate alone were no better than predicting none, and Fe, Co and Ni on silica came out about 1 J/m² too low. So the least change is supported only for a change of metal. A single contact angle, fitted to all pairs, does better, at 0.60. Pairs that reacted in the laboratory were left out, though some are allowed here, such as Ti on MgO. The angle was not scored, and the height and the barrier are unchecked. Three pairs that were found later, on Y₂O₃ and BaTiO₃, were missed by 0.4 to 0.6 J/m², and leave those figures nearly as they are. Only 16 of the listed crystals were compared, so the rest are unchecked, as are films of Sb, Bi and compounds.", "properties": {"work of adhesion": {"bar": "missed, with an error in a change of 0.73 J/m² where at most 0.45 was allowed, and 73% of signs right where 80% were needed", "least_change_taken_as_resolved": "0.8 J/m²"}}, "failed": {"a work of adhesion's change between two substrates": "an error in a change of 0.68 J/m², against a bar of 0.45 and 0.60 for predicting no change"}}, "warnings": ["A barrier below about 1 eV may be no barrier at all, since r²SCAN's Fermi level stops near its own conduction edge, which lies up to 0.8 eV below HSE06's.", "There is no Hubbard U, and no spin unless the metal is a magnet, so electrons that pass to the oxide's cations are poorly described."], "work_of_adhesion_J_per_m2": 1.12, "work_to_part_J_per_m2": 1.12, "work_to_part_before_sides_relax_J_per_m2": 1.37, "work_to_part_by_PET_MAD_J_per_m2": 0.57, "given_back_as_sides_relax_J_per_m2": {"film": 0.05, "ceramic": 0.2}, "contact_angle_degrees": 133, "metal_surface_energy_J_per_m2": 3.55, "ceramic_surface_energy_mean_of_both_faces_J_per_m2": 0.79, "first_layer_above_highest_ceramic_atom_angstrom": 1.91, "first_layer_to_nearest_ceramic_atom": {"Ir–O": {"least_angstrom": 2.01, "mean_angstrom": 2.84, "film_atoms": 12, "film_atoms_near_the_least": 4, "near_means_within_angstrom": 0.35}, "Ir–Y": {"least_angstrom": 3.46, "mean_angstrom": 3.71, "film_atoms": 12, "film_atoms_near_the_least": 10, "near_means_within_angstrom": 0.35}, "Ir–V": {"least_angstrom": 3.53, "mean_angstrom": 3.74, "film_atoms": 12, "film_atoms_near_the_least": 11, "near_means_within_angstrom": 0.35}}, "in_the_top_angstrom_of_a_cell_of_the_bare_face": "2 O", "area_angstrom2": 89.1, "film_principal_strains": [0.0584, -0.0455], "angle_as_laid_between_film_shortest_in_plane_bond_and_face_shortest_repeat_degrees": 24.4, "k_mesh": [4, 2, 1], "electron_barrier_with_HSE06_edges_eV": 0.81, "ceramic_HSE06_gap_on_its_mesh_eV": 4.5, "barrier_range_over_the_middle_atoms_eV": 0.18, "barrier_definition": "The bulk's HSE06 conduction edge, lined up on the electrostatic potential at the slab's middle atoms, less the slab's r²SCAN+rVV10 Fermi level. The range is the span of those atoms' line-ups. That span is between single sites of a thin, relaxed slab, and isn't the mean's error. In 173 test designs the innermost atoms alone moved the mean by at most about 0.25 eV.", "bulk_HSE06_and_r2SCAN_edges_seconds_on_16_CPUs": 278, "crystals": ["YVO₄ is indexed in I41/amd, with a = 7.105 Å, c = 6.272 Å, as DFT relaxed it. It started from the Crystallography Open Database's entry 9009764, which PET-MAD relaxed first."], "structure_relaxed_by_PET_MAD": {"cell_angstrom": [[6.272, 0.0, 0.0], [0.0, 14.209, 0.0], [0.0, 0.0, 28.33]], "elements": ["O", "O", "O", "O", "Y", "Y", "Y", "Y", "V", "V", "O", "O", "V", "V", "O", "O", "O", "O", "O", "O", "O", "O", "O", "O", "O", "O", "O", "O", "Y", "Y", "Y", "Y", "V", "V", "V", "V", "O", "O", "O", "O", "O", "O", "O", "O", "O", "O", "O", "O", "O", "O", "O", "O", "Y", "Y", "Y", "Y", "V", "V", "V", "V", "O", "O", "O", "O", "O", "O", "O", "O", "O", "O", "O", "O", "Ir", "Ir", "Ir", "Ir", "Ir", "Ir", "Ir", "Ir", "Ir", "Ir", "Ir", "Ir", "Ir", "Ir", "Ir", "Ir", "Ir", "Ir", "Ir", "Ir", "Ir", "Ir", "Ir", "Ir", "Ir", "Ir", "Ir", "Ir", "Ir", "Ir", "Ir", "Ir", "Ir", "Ir", "Ir", "Ir", "Ir", "Ir", "Ir", "Ir", "Ir", "Ir", "Ir", "Ir", "Ir", "Ir", "Ir", "Ir"], "positions_angstrom": [[4.305, 0.005, 5.5], [4.305, 7.109, 5.5], [3.535, 3.553, 5.5], [3.535, 10.658, 5.5], [1.607, 3.552, 6.821], [1.607, 10.657, 6.821], [6.233, 0.001, 6.82], [6.233, 7.105, 6.82], [3.151, 0.001, 6.69], [3.151, 7.105, 6.69], [2.008, 5.805, 6.63], [2.008, 12.909, 6.63], [4.69, 3.554, 6.689], [4.69, 10.659, 6.689], [2.007, 1.301, 6.636], [2.007, 8.405, 6.636], [5.834, 2.254, 6.631], [5.834, 9.358, 6.631], [5.833, 4.854, 6.63], [5.833, 11.959, 6.63], [4.208, 14.206, 8.069], [4.208, 7.101, 8.069], [3.634, 3.553, 8.068], [3.634, 10.658, 8.068], [0.472, 14.209, 9.008], [0.472, 7.104, 9.008], [1.096, 3.552, 9.008], [1.096, 10.657, 9.008], [4.704, 0.0, 10.316], [4.704, 7.105, 10.316], [3.136, 3.552, 10.316], [3.136, 10.657, 10.316], [0.0, 3.552, 10.316], [0.0, 10.657, 10.316], [1.568, 0.0, 10.316], [1.568, 7.105, 10.316], [5.182, 4.863, 10.316], [5.182, 11.968, 10.316], [2.658, 5.794, 10.316], [2.658, 12.898, 10.316], [5.182, 2.241, 10.316], [5.182, 9.346, 10.316], [2.658, 1.311, 10.316], [2.658, 8.416, 10.316], [1.09, 3.54, 11.653], [1.091, 10.664, 11.65], [0.479, 0.007, 11.654], [0.474, 7.096, 11.647], [3.61, 3.51, 12.601], [3.612, 10.677, 12.571], [4.231, 14.214, 12.613], [4.226, 7.057, 12.565], [1.522, 3.531, 13.855], [1.546, 10.632, 13.861], [6.316, 14.195, 13.86], [6.294, 7.093, 13.856], [3.173, 14.176, 13.941], [3.129, 7.098, 13.859], [4.664, 3.555, 13.932], [4.709, 10.625, 13.866], [2.068, 1.288, 13.953], [2.026, 8.397, 13.818], [5.764, 2.231, 13.959], [5.816, 9.332, 13.813], [2.028, 5.781, 13.891], [2.071, 12.874, 13.892], [5.771, 4.856, 13.883], [5.805, 11.949, 13.907], [4.366, -0.102, 15.204], [4.298, 7.2, 15.126], [3.46, 3.649, 15.177], [3.542, 10.497, 15.135], [8.547, 12.389, 17.212], [6.06, 11.154, 17.17], [9.635, 10.02, 17.11], [7.533, 14.728, 17.172], [11.237, 13.523, 17.102], [9.12, 18.299, 17.099], [6.552, 17.1, 17.172], [10.181, 15.914, 17.243], [8.03, 20.673, 17.171], [5.543, 19.439, 17.211], [7.046, 23.019, 17.134], [10.726, 21.809, 17.111], [10.458, 11.786, 18.994], [7.849, 10.594, 19.03], [5.162, 9.374, 18.976], [9.388, 14.141, 19.027], [6.713, 12.943, 19.005], [10.96, 17.687, 19.024], [8.348, 16.504, 19.033], [5.74, 15.329, 19.038], [9.9, 20.049, 18.995], [7.372, 18.889, 19.005], [8.924, 22.461, 18.972], [6.234, 21.237, 19.029], [8.609, 12.362, 20.913], [5.995, 11.178, 20.913], [9.654, 9.994, 20.913], [7.563, 14.73, 20.913], [11.222, 13.546, 20.913], [9.131, 18.283, 20.913], [6.518, 17.099, 20.913], [10.177, 15.915, 20.913], [8.086, 20.651, 20.913], [5.473, 19.467, 20.913], [7.041, 23.019, 20.913], [10.699, 21.835, 20.913], [10.438, 11.77, 22.83], [7.825, 10.586, 22.83], [5.211, 9.402, 22.83], [9.393, 14.138, 22.83], [6.779, 12.954, 22.83], [10.961, 17.691, 22.83], [8.347, 16.507, 22.83], [5.734, 15.323, 22.83], [9.915, 20.059, 22.83], [7.302, 18.875, 22.83], [8.87, 22.427, 22.83], [6.257, 21.243, 22.83]]}, "structure_relaxed_by_DFT": {"cell_angstrom": [[6.272, 0.0, 0.0], [0.0, 14.209, 0.0], [0.0, 0.0, 28.33]], "elements": ["O", "O", "O", "O", "Y", "Y", "Y", "Y", "V", "V", "O", "O", "V", "V", "O", "O", "O", "O", "O", "O", "O", "O", "O", "O", "O", "O", "O", "O", "Y", "Y", "Y", "Y", "V", "V", "V", "V", "O", "O", "O", "O", "O", "O", "O", "O", "O", "O", "O", "O", "O", "O", "O", "O", "Y", "Y", "Y", "Y", "V", "V", "V", "V", "O", "O", "O", "O", "O", "O", "O", "O", "O", "O", "O", "O", "Ir", "Ir", "Ir", "Ir", "Ir", "Ir", "Ir", "Ir", "Ir", "Ir", "Ir", "Ir", "Ir", "Ir", "Ir", "Ir", "Ir", "Ir", "Ir", "Ir", "Ir", "Ir", "Ir", "Ir", "Ir", "Ir", "Ir", "Ir", "Ir", "Ir", "Ir", "Ir", "Ir", "Ir", "Ir", "Ir", "Ir", "Ir", "Ir", "Ir", "Ir", "Ir", "Ir", "Ir", "Ir", "Ir", "Ir", "Ir"], "positions_angstrom": [[4.305, 0.005, 5.5], [4.305, 7.109, 5.5], [3.535, 3.553, 5.5], [3.535, 10.658, 5.5], [1.607, 3.552, 6.821], [1.607, 10.657, 6.821], [6.233, 0.001, 6.82], [6.233, 7.105, 6.82], [3.151, 0.001, 6.69], [3.151, 7.105, 6.69], [2.008, 5.805, 6.63], [2.008, 12.909, 6.63], [4.69, 3.554, 6.689], [4.69, 10.659, 6.689], [2.007, 1.301, 6.636], [2.007, 8.405, 6.636], [5.834, 2.254, 6.631], [5.834, 9.358, 6.631], [5.833, 4.854, 6.63], [5.833, 11.959, 6.63], [4.208, 14.206, 8.069], [4.208, 7.101, 8.069], [3.634, 3.553, 8.068], [3.634, 10.658, 8.068], [0.472, 14.209, 9.008], [0.472, 7.104, 9.008], [1.096, 3.552, 9.008], [1.096, 10.657, 9.008], [4.704, 0.0, 10.316], [4.704, 7.105, 10.316], [3.136, 3.552, 10.316], [3.136, 10.657, 10.316], [0.0, 3.552, 10.316], [0.0, 10.657, 10.316], [1.568, 0.0, 10.316], [1.568, 7.105, 10.316], [5.182, 4.863, 10.316], [5.182, 11.968, 10.316], [2.658, 5.794, 10.316], [2.658, 12.898, 10.316], [5.182, 2.241, 10.316], [5.182, 9.346, 10.316], [2.658, 1.311, 10.316], [2.658, 8.416, 10.316], [1.079, 3.553, 11.64], [1.086, 10.673, 11.635], [0.49, -0.003, 11.643], [0.48, 7.092, 11.633], [3.594, 3.557, 12.558], [3.605, 10.714, 12.53], [4.247, 14.199, 12.581], [4.229, 7.056, 12.521], [1.506, 3.552, 13.88], [1.54, 10.643, 13.874], [6.328, 14.214, 13.895], [6.295, 7.117, 13.871], [3.177, 14.203, 13.904], [3.126, 7.117, 13.811], [4.659, 3.567, 13.883], [4.706, 10.64, 13.823], [2.069, 1.307, 13.86], [2.024, 8.416, 13.74], [5.764, 2.248, 13.868], [5.812, 9.346, 13.733], [2.025, 5.798, 13.882], [2.087, 12.884, 13.898], [5.758, 4.879, 13.874], [5.802, 11.966, 13.901], [4.376, 0.014, 15.181], [4.305, 7.256, 15.068], [3.451, 3.596, 15.135], [3.53, 10.463, 15.079], [8.551, 12.376, 17.136], [6.067, 11.162, 17.103], [9.639, 10.009, 17.04], [7.526, 14.722, 17.107], [11.255, 13.51, 17.034], [9.108, 18.3, 17.028], [6.561, 17.101, 17.106], [10.183, 15.909, 17.143], [8.03, 20.662, 17.102], [5.545, 19.449, 17.136], [7.046, 23.016, 17.096], [10.727, 21.815, 17.041], [10.458, 11.782, 18.899], [7.851, 10.584, 18.936], [5.166, 9.379, 18.892], [9.401, 14.138, 18.926], [6.732, 12.941, 18.925], [10.954, 17.679, 18.92], [8.372, 16.499, 18.932], [5.732, 15.328, 18.94], [9.909, 20.044, 18.899], [7.364, 18.884, 18.924], [8.93, 22.447, 18.888], [6.243, 21.238, 18.935], [8.614, 12.359, 20.836], [6.001, 11.175, 20.836], [9.66, 9.991, 20.836], [7.569, 14.727, 20.836], [11.228, 13.543, 20.836], [9.137, 18.28, 20.836], [6.524, 17.096, 20.836], [10.182, 15.912, 20.836], [8.092, 20.648, 20.836], [5.478, 19.464, 20.836], [7.046, 23.016, 20.836], [10.705, 21.832, 20.836], [10.444, 11.767, 22.754], [7.83, 10.583, 22.754], [5.217, 9.399, 22.754], [9.398, 14.135, 22.754], [6.785, 12.951, 22.754], [10.966, 17.688, 22.754], [8.353, 16.504, 22.754], [5.74, 15.32, 22.754], [9.921, 20.056, 22.754], [7.308, 18.872, 22.754], [8.876, 22.424, 22.754], [6.262, 21.24, 22.754]]}, "run_times": ["search of a film's placings with PET-MAD (120 atoms): 121 s on 16 vCPUs (AMD EPYC).", "r²SCAN+rVV10 relaxation of a slab, 5 runs (48 to 120 atoms): 34 to 289 s each on 16 vCPUs (AMD EPYC, Intel Xeon).", "r²SCAN+rVV10 levels of a slab (120 atoms): 73 s on 16 vCPUs (AMD EPYC)."]}